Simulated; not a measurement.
{"formula": "Cs2B12H12", "space_group": "Fm-3", "property": "Seebeck coefficient against doping and temperature", "of": {"carriers": "electrons"}, "method": {"name": "Boltzmann equation at a constant relaxation time, on HSE06's bands with spin–orbit coupling, as our own script fitted them to its levels and r²SCAN's", "program": "The DFT code and BoltzTraP2 26.3.1", "known_error": "In our only tests with gaps over 1 eV in r²SCAN, on three oxides and TiCoSb, whose gaps reach 2.2 eV, it fell short of all 14 measured coefficients, typically by a third."}, "notes": ["BoltzTraP2 interpolated the bands from 29 k-points that symmetry leaves distinct, and misses further points near the edges by about 2 meV.", "Each mass is that of one parabolic band with as many electrons and the same conductivity or Seebeck coefficient.", "While one sign of carrier conducts, the coefficient depends on how the relaxation time changes with energy, and not on its length. The second set of values has scattering in proportion to the density of states, which in doped crystals missed measurements by more, nearly always falling short, and sometimes had the wrong sign.", "The highest power factor is sought among the dopings of 10¹⁷ to 10²¹ per cm³ that give the coefficient the carriers' own sign, and leave the Fermi level within 0.5 eV of the gap.", "Doping only moves the Fermi level in the static crystal's bands, which is crude at 10²¹ per cm³. Phonon drag and polarons are left out, and whether the crystal can be so doped or so heated isn't calculated.", "The remaining notes are on the crystal's structure and ground state.", "The gap in r²SCAN is typically 20 to 30% too narrow, by our tests."], "caution": "Some of these results are doubtful; see the notes after them.", "values": {"net_doping_per_cm3": [1e+18, 1e+19, 1e+20, 1e+21], "seebeck_coefficient_microvolt_per_K": {"300 K": [-422, -230, -78, null], "600 K": [-512, -316, -138, null], "900 K": [-566, -368, -182, -44]}, "seebeck_coefficient_with_scattering_by_density_of_states_microvolt_per_K": {"300 K": [-372, -185, -50, null], "600 K": [-462, -267, -96, null], "900 K": [-512, -316, -132, 6]}, "conductivity_over_relaxation_time_1e18_per_ohm_m_s": {"300 K": [0.048, 0.48, 4.5, null], "600 K": [0.046, 0.46, 4.4, null], "900 K": [0.044, 0.43, 4.2, 29]}, "fermi_level_above_the_conduction_band_bottom_eV": {"300 K": [-0.06, 0.01, 0.13, null], "600 K": [-0.18, -0.06, 0.11, null], "900 K": [-0.32, -0.14, 0.08, 0.5]}, "conductivity_mass_in_electron_masses": {"300 K": [0.59, 0.59, 0.62, null], "600 K": [0.61, 0.62, 0.64, null], "900 K": [0.65, 0.65, 0.67, 0.97]}, "seebeck_mass_in_electron_masses": {"300 K": [0.57, 0.58, 0.58, null], "600 K": [0.58, 0.58, 0.59, null], "900 K": [0.58, 0.58, 0.59, 0.49]}, "highest_power_factor_over_relaxation_time_1e10_W_per_m_K2_s": {"300 K": 3.1, "600 K": 8.4, "900 K": 14}, "doping_at_that_power_factor_per_cm3": {"300 K": 4e+19, "600 K": 1e+20, "900 K": 2e+20}, "seebeck_coefficient_at_that_power_factor_microvolt_per_K": {"300 K": -137, "600 K": -136, "900 K": -146}, "gap_of_these_bands_eV": 6.46}, "structure": {"cell": {"a": 11.272}, "sites": [["Cs", "8c", 0.25, 0.25, 0.25], ["B", "48h", 0, 0.0787, 0.1275], ["H", "48h", 0, 0.1338, 0.2184]], "relaxed_in": "r²SCAN", "starting_structure": "a measured one from the Crystallography Open Database"}, "ground_state": {"method": "r²SCAN", "program": "dft", "energy_above_hull_meV_per_atom": 0, "magnetic_order": "none"}, "notes_on_the_results": {"notes": ["The bands are r²SCAN's, corrected by a fit to HSE06's own levels at 48 k-points. Near the edges the fit misses a point that is left out of it by about 2 meV, on average.", "The bands have a gap of 6.46 eV, against a gap of 5.92 eV in r²SCAN with spin–orbit coupling.", "Within 0.3 eV of their bottom, the conduction bands have minima at Γ (one valley).", "A null Seebeck coefficient at one doping is where the Fermi level would lie over 0.5 eV beyond the gap, which wasn't calculated."]}, "run_times": {"this_property": ["r²SCAN+SOC single point with band energies, 4 runs (26 atoms, 3×3×3 k-mesh): from 6 s (bands at 3 k-points) to 20 s (bands at 53 k-points) on 16 vCPUs (AMD EPYC), summing to 46 s.", "Gaussian-process model of a hybrid's correction to the bands, 3 runs: 1 to 2 s each on 4 vCPUs (Intel Xeon), summing to 4 s.", "HSE06+SOC single point with band energies, 2 runs (26 atoms, 16 k-points, light settings): 94 s (bands at 19 k-points) and 1.9 min (bands at 26 k-points) on 16 vCPUs (AMD EPYC).", "BoltzTraP2, band interpolation and Boltzmann transport (26 atoms, 10 bands, 29 irreducible k-points): 4 s on 4 vCPUs (Intel Xeon).", "BoltzTraP2, band interpolation and search for valleys (26 atoms, 10 bands, 29 irreducible k-points): 3 s on 4 vCPUs (Intel Xeon).", "Together these used 69 vCPU-minutes."]}}